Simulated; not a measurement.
{"formula": "NiRhIO6", "space_group": "P-31c", "property": "altermagnetism and spin splitting", "method": {"name": "r²SCAN", "program": "dft", "known_error": "Its classing of a given order agreed with a second analysis for all 137 antiferromagnets in our tests, and r²SCAN overstated the largest splitting by 40% in the one metal that we set against photoemission (Yang et al., arXiv:2405.12575)."}, "notes": ["In the calculated order, spins are opposed in all of the Ni–Ni pairs at 4.37 Å and in none at 5.08 Å. The real crystal's pattern can be another.", "The remaining notes are on the crystal's structure and ground state.", "r²SCAN can choose the wrong magnetic order, or give one to a crystal that really has none."], "caution": "The crystal's structure or ground state is in some doubt; see the notes after the results.", "values": {"is_altermagnet": true, "largest_spin_moment_within_a_sphere_μB": 1.67, "wave_type": "g", "mean_splitting_in_the_top_1_eV_of_filled_states_eV": 0.013, "mean_splitting_in_the_bottom_1_eV_of_empty_states_eV": 0.024, "largest_splitting_in_those_filled_states_eV": 0.098, "is_clearly_below_other_sorts_of_order": true, "best_other_order_less_best_altermagnet_meV_per_magnetic_atom": 5.3}, "structure": {"cell": {"a": 5.083, "c": 8.747}, "sites": [["Ni", "2b", 0, 0, 0], ["Rh", "2c", "1/3", "2/3", 0.25], ["I", "2d", "2/3", "1/3", 0.25], ["O", "12i", 0.0142, 0.3554, 0.6297]], "relaxed_in": "r²SCAN", "starting_structure": "a calculated one from the Alexandria database"}, "ground_state": {"method": "r²SCAN", "program": "dft", "energy_above_hull_meV_per_atom": 71, "magnetic_order": "antiferromagnetic"}, "notes_on_the_results": {"notes": ["It is an altermagnet, of g-wave type. No translation or inversion takes one spin's atoms to the other's, but a twofold rotation does. So the two spins' bands are split, with a sign that changes across four surfaces through Γ. Of the orders that were searched, the best that isn't an altermagnet lies 5.3 meV per Ni higher. That compares the best order of each sort on the structure and k-points of the search's rougher runs, and so leaves out what each gains by relaxing. An order that alternates from cell to cell is no altermagnet. For each of the 3 distinct ways to double the cell, the one that is most like this order was also run, with no atom moved from this order's own relaxed structure. The lowest of those, which alternates across the (101) planes, lies 5.5 meV per Ni higher. The energy that is given for the best other order counts the lowest of the doubled cells too.", "The splittings leave out spin–orbit coupling, and are between each band and the same band of the other spin at its k-point. A mean splitting is over a mesh of 1,009 k-points that is skewed to keep off the planes where symmetry allows no splitting. The largest splitting found in the top 1 eV of the filled states is 0.098 eV, between −0.41 and −0.31 eV from the valence top, at a point near k = (0.27, 0.01, 0.15). Bands are paired in order of energy, which understates a splitting where they cross. Here k is in the reciprocal axes of the conventional cell.", "The remaining notes are on the crystal's structure and ground state.", "Without a U, the gap in r²SCAN of a compound with moments on an open d shell can be several times too narrow."]}, "run_times": {"this_property": ["r²SCAN single point with band energies (18 atoms, 320 k-points, bands at 504 k-points, spin-polarised): 67 s on 16 vCPUs (Intel Xeon).", "r²SCAN single point, 4 runs (spin-polarised): from 5 s (18 atoms, 144 k-points) to 69 s (36 atoms, 72 k-points) on 16 vCPUs, summing to 2.3 min.", "Together these used 55 vCPU-minutes."]}}